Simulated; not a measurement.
{"formula": "MnCoAlB2", "space_group": "Amm2", "property": "orbital make-up of the electronic states", "method": {"name": "r²SCAN, with Löwdin's projections of the states", "program": "our DFT code", "known_error": "In our tests on 61 crystals, our DFT code and VASP agreed within 0.05 eV on a centre and 1 point on a share nine times in ten, but another choice of orbitals often changes a share by 10 to 60% of itself, and typically moves a centre by 0.1 eV, or by 0.3 for an early metal's d and 0.7 for a metal's p."}, "notes": ["Our DFT code projects the states on free atoms' orbitals, made orthogonal by Löwdin's method, and our own script averages over energy, so counts and shares are approximate.", "A shell's centre is the mean energy of the middle 80% of its filled states, over all its element's atoms, and its marks are the means around their 10% and 90% points. Its count includes its share of the bonds, so a formally empty shell has one too.", "Energies are from the Fermi level, and states are counted down to −12 eV, or −17 for Al 3p and B 2p. A shell may have gaps between its marks, so its centre is a mean and needn't be a level. Weight in a distant band can pull a mark far out, and the centre too.", "Densities of states are of both spins, and are converged to about 5%, except beside narrow peaks and in dips. Those at the Fermi level are averaged over about 0.1 eV, so beside a steep edge they take in its tail.", "The rest of the states lies in shells that aren't named, such as most elements' outer s, or in no orbital, as between the atoms. Most metals' empty p shells aren't projected on, so their neighbours' counts and shares take in part of that weight.", "The remaining notes are on the crystal's structure and ground state.", "r²SCAN puts the magnetic metals Cr, Fe and Co too low in energy beside many of their compounds, so one that has been made can seem unstable, most of all where that element is among its competing phases.", "r²SCAN can give a metal moments that are too large, or that the real one lacks, and can choose the wrong order."], "structure": {"cell": {"a": 2.864, "b": 2.946, "c": 10.886}, "sites": [["Mn", "2a", 0, 0, 0], ["Co", "2a", 0, 0, 0.2933], ["Al", "2b", 0.5, 0, 0.6491], ["B", "2b", 0.5, 0, 0.4398], ["B", "2b", 0.5, 0, 0.8539]], "relaxed_in": "r²SCAN", "starting_structure": "a calculated one from the Open Quantum Materials Database"}, "values": {"filled_shells": {"Mn 3d": {"electrons_per_atom": 5.9, "centre_eV": -2.58, "lower_mark_eV": -5.8, "upper_mark_eV": -0.7}, "Co 3d": {"electrons_per_atom": 7.9, "centre_eV": -2.42, "lower_mark_eV": -5.1, "upper_mark_eV": -0.6}, "Al 3p": {"electrons_per_atom": 2.2, "centre_eV": -4.77, "lower_mark_eV": -9.6, "upper_mark_eV": -1.7}, "B 2p": {"electrons_per_atom": 2.7, "centre_eV": -5.85, "lower_mark_eV": -10.4, "upper_mark_eV": -2.1}}, "states_at_the_fermi_level_per_eV_per_atom": 0.46, "mean_states_per_eV_per_atom_in_ranges_from_the_fermi_level": {"−1.5 to 0 eV": 0.69, "−0.3 to 0 eV": 0.49, "0 to 0.3 eV": 0.36, "0 to 1.5 eV": 0.33}, "shares_at_the_fermi_level_percent": {"Co 3d": 46, "Mn 3d": 31, "B 2p": 12, "Al 3p": 6, "the rest": 5}, "states_at_the_fermi_level_per_eV_per_atom_of_its_element": {"Mn 3d": 0.71, "Co 3d": 1.05, "Al 3p": 0.14, "B 2p": 0.14}}, "ground_state": {"method": "r²SCAN", "program": "our DFT code", "energy_above_hull_meV_per_atom": 88, "magnetic_order": "antiferromagnetic"}, "notes_on_the_results": {"notes": ["Within 1.5 eV of the Fermi level the density of states, per eV and atom and averaged over about 0.1 eV, is highest (1.19) at −1.45 eV. It stays above half of that from −2.23 to −0.73 eV, which reaches beyond those 1.5 eV. Within 1.5 eV of the Fermi level it is lowest (0.28) at +0.40 eV."]}, "run_times": {"this_property": ["Our DFT code, r²SCAN single point with density of states (10 atoms, 864 k-points, 6,348-point k-mesh for the density of states, spin-polarised): 1.9 min on 16 vCPUs (AMD EPYC)."]}}